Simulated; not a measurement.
{"property": "core-level binding energies and their shifts (XPS)", "surface": "hydroxylated α-Al₂O₃(0001), with 15.3 bridging OH per nm²", "species": "What this step leaves on the surface.", "step": "Later ligand exchange, on hydroxylated α-Al₂O₃(0001), with 15.3 bridging OH per nm²: first Hf(NEtMe)₄ binds at O–H and loses NEtMe as HNEtMe; and in this step the grafted group loses NEtMe as HNEtMe to another O–H", "equation": "O–H* + O–Hf(NEtMe)₃* → (O)₂Hf(NEtMe)₂* + HNEtMe", "notation": "A star marks what is bound to the surface. The atoms before a grafted atom count the surface's hydrogens that its ligands have taken, and it may be bonded to more. NEtMe is ethylmethylamido.", "molecules": ["Hf(NEtMe)₄, tetrakis(ethylmethylamido)hafnium (TEMAH)", "HNEtMe, ethylmethylamine"], "structure_from": "r²SCAN+rVV10 in our DFT code relaxed it, after a search with a learned potential. In that functional the step's energy is +0.18 eV, where a negative one is downhill. That doesn't show that the step occurs, and the product may have lower forms.", "series": ["Core levels after a step on several surfaces: first Hf(NEtMe)₄ binds at X–H and loses NEtMe as HNEtMe; and in this step the grafted group loses NEtMe as HNEtMe to another X–H, changing the surface", "Core levels after a step on hydroxylated α-Al₂O₃(0001), with 15.3 bridging OH per nm²: first M(NEtMe)₄ binds at O–H and loses NEtMe as HNEtMe; and in this step the grafted group loses NEtMe as HNEtMe to another O–H, changing the central atom M", "Core levels after a step on hydroxylated α-Al₂O₃(0001), with 15.3 bridging OH per nm²: first HfL₄ binds at O–H and loses L as HL; and in this step the grafted group loses L as HL to another O–H, changing the ligand L", "Core levels after a step on hydroxylated α-Al₂O₃(0001), with 15.3 bridging OH per nm²: Hf(NEtMe)₄ loses one NEtMe after another, the first as it arrives from the gas, changing the number of ligands already lost"], "slab": "The slab was cut from the bulk crystal, with 4 Al–O₃–Al layers, of which the lowest is held. Each outer Al was replaced by three H. Its back is bare and relaxed. Here its cell has 49 Al, 84 O, 35 H, Hf, 6 C and 2 N in all, on 1.37 nm², which makes 0.73 of the added species per nm².", "definition": "A binding energy is the energy that takes one electron out of that atom's core shell, with the other electrons relaxed and the nuclei held, as in the main line of an X-ray photoelectron spectrum (XPS). It counts from the clean face's vacuum level, with the substrate's own lines held where they are on the clean face, as spectra are aligned in practice. A measured spectrum counts from the sample's Fermi level, and so lies several eV lower, so it's the distances between the lines here, the substrate's included, that compare with one. A shift is this line less the other, so that a positive one is a higher binding energy. Its initial-state part is the change in the depth of the shell's Kohn–Sham level without a hole, and its final-state part is the rest, which is negative where the hole is better screened. Satellites, multiplets and vibrations are left out.", "method": "Plane-wave PAW DFT in VASP 6.6.1, in r²SCAN, HSE06 and PBEsol, all on that one structure, with a cutoff of 450 eV, real-space projectors, Gaussian smearing of 0.05 eV, the Γ point, and the Coulomb kernel cut off across the vacuum. The PAW files are Al_GW, O, H, Hf_sv_GW, C and N_GW. Each energy is the difference of two self-consistent total energies, with and without the hole (ΔSCF). The hole is spherical and has no spin, and the rest of the core is frozen. The runs have no spin. The electron leaves the slab. Our own classical correction turns the thin slab, with a hole in every cell, into a thick solid with one hole. It treats the hole as a charge in a layered dielectric (after Komsa and Pasquarello, Phys. Rev. Lett. 110, 095505, 2013), whose permittivity is the slab's own answer to a field in r²SCAN. With a hole the bands' fillings are held, with few or no empty bands, so VASP's warnings of too few bands and of their order are expected. The energy is minimised until a step gains under 3 meV, or for at most 16 steps (twice, if those still gain over 30), in PBEsol from the ground state's orbitals, and then in each other functional from the last one's. That aims at the state which grows out of the ground state, though where the hole pulls an empty level down, electrons can drift into it. Charges are Bader's, from critic2, and count the hole's own. They're only a rough guide to a shift, since a hole makes its atom's basin swell, and the border between two atoms of one element moves easily. So a species' gain of Bader electrons overstates what the hole draws from the slab, most of all where its atom is bonded to the surface. A bond here is a distance within about 0.4 Å of the sum of two covalent radii.", "scale": "The calculation gives only differences, so each functional is made to match one measured line of each element, which no shift depends on: Hf 4f7/2 at 14.2 eV from the Fermi level in hafnium (as given by the X-Ray Data Booklet), with HSE06 made to match r²SCAN on HfCl4 gas instead; N 1s at 405.52 eV in NH3 gas (as given by Jana and Herbert, 2023); C 1s at 290.84 eV in CH4 gas (as given by Wang and Chong, 2025); O 1s at 539.9 eV in H2O gas (as given by Ozaki et al., 2016); Al 2p3/2 at 72.7 eV from the Fermi level in aluminium (as given by Preobrajenski et al., 2021), with HSE06 made to match r²SCAN on AlCl3 gas instead. ", "known_errors": "Our lab check was on OH, water and small molecules on oxides, half of them on TiO₂. r²SCAN missed 14 measured shifts between two lines of one element in one sample by 0.30 eV on average, or 11% of their mean size (HSE06 by 0.31 eV and PBEsol by 0.29 eV), and by 1.1 at most, and had the right sign in 14 of the 14 of 0.2 eV or more. It missed 4 distances between lines of unlike elements by 0.34 eV on average, or 0.16% (HSE06 by 0.26 eV and PBEsol by 0.53 eV), and by 0.5 at most. That met our own marks. It had no case like this one, with such a species on this sort of substrate, so these values' errors may be larger. A transition metal's own line in a compound is less sure: r²SCAN missed 6 measured shifts of Ti, Cr, Fe and Co between gases by 0.45 eV on average, or 18% (HSE06 by 0.30 eV). The scale of Hf and Al is set in a metallic crystal, and carries over to other materials less well. On such scales r²SCAN's binding energies of gases were off from measurements by -0.1 to +0.1 eV for Sn, -1.2 to -0.3 eV for Ti, -1.1 to -0.3 eV for Cr, +0.3 to +0.4 eV for Fe and +0.2 to +0.9 eV for Co (at most 0.3%), and no other element was tested. A distance between such a line and another element's has that error too, and shifts between like compounds should be surer. On the molecules by which we chose the PAW files, r²SCAN's shifts differed on average from those of all-electron PySCF, whose whole core relaxes, by 0.04 eV for Hf (2%; 3 molecules; 0.25 eV in the final-state part alone), 0.04 eV for N (1%; 8 molecules; 0.02 eV in the final-state part alone), 0.05 eV for C (1%; 10 molecules; 0.03 eV in the final-state part alone), 0.03 eV for O (2%; 8 molecules; 0.05 eV in the final-state part alone) and 0.15 eV for Al (6%; 6 molecules; 0.09 eV in the final-state part alone). In tests on a few insulators and semiconductors, a line moved by 0.03 eV on average and 0.16 at most with the holes twice as far apart, at the same coverage (21 holes, in PBEsol); by 0.03 eV on average and 0.10 at most with a thicker slab (9 holes, in PBEsol); by 0.01 eV on average and 0.08 at most with a finer k-mesh (15 holes, in PBEsol); by 0.03 eV on average and 0.13 at most with a cutoff of 600 eV and exact projectors (9 holes, in r²SCAN). Between our thin slabs of one compound, the distance of the substrate's own lines from each other varies by up to about 0.4 eV (0.7 in SrTiO₃). No shift of a surface species from a free molecule was checked against measurements, and such a one also has the error of the face's vacuum level. The lines are for this coverage, and include the field of the species in the other cells. In three PBEsol tests outside metals, a quarter of the coverage moved a line by 0.14 to 0.37 eV, or 14 to 27% of the species' change to the vacuum level. A line also depends on its structure: bonds 0.02 Å shorter moved one molecule's Hf 4f by 0.22 eV.", "substrate": {"about": "Its own lines are of a hole on one atom near the clean slab's middle, which is only 4 Å under its outermost atoms, moved by their initial-state shifts to the mean of that element's atoms there.", "binding_energy_eV": {"Al 2p3/2": {"r²SCAN": 77.52, "HSE06": 77.42, "PBEsol": 77.28}, "O 1s": {"r²SCAN": 534.24, "HSE06": 534.16, "PBEsol": 534.34}}, "standard_deviation_of_those_atoms'_levels_in_r²SCAN_eV": {"Al": 0.13, "O": 0.04}, "electronic_permittivity_in_the_slab's_middle_in_r²SCAN": 3.1, "change_of_the_vacuum_level_from_the_clean_face's_in_r²SCAN_eV": 0.31}, "lines": [{"line": "Hf 4f7/2", "atom": "Hf1", "which_is": "Hf in C6H16HfN2, bonded to 2 N, and to 3 O of the surface", "atoms_like_it_with_itself": 1, "bond_lengths_ang": {"N": [2.11, 2.13], "surface O": [1.92, 1.95, 2.29]}, "height_over_the_clean_face's_outermost_heavy_atom_ang": 1.1, "binding_energy_eV": {"r²SCAN": 19.74, "HSE06": 19.72, "PBEsol": 19.42}, "shifts": [{"from": "free Hf(NEtMe)4's Hf bonded to 4 N", "eV": {"r²SCAN": -0.4, "HSE06": -0.4, "PBEsol": -0.44}, "initial-state_part_in_r²SCAN_eV": 0.06, "final-state_part_in_r²SCAN_eV": -0.46}], "in_r²SCAN": {"bader_charge_without_and_with_the_hole_e": [2.51, 2.6], "species'_gain_of_bader_electrons_with_the_hole": 0.46, "correction_for_the_hole's_images_already_included_eV": 2.43}}, {"line": "N 1s", "atom": "N2", "which_is": "N in C6H16HfN2, bonded to 2 C and Hf", "atoms_like_it_with_itself": 2, "bond_lengths_ang": {"C": [1.45, 1.45], "Hf": [2.11]}, "hydrogen_bonds": ["accepted from O, 1.96 Å from the H"], "height_over_the_clean_face's_outermost_heavy_atom_ang": 2.5, "binding_energy_eV": {"r²SCAN": 401.51, "HSE06": 401.55, "PBEsol": 401.69}, "shifts": [{"from": "free Hf(NEtMe)4's N bonded to 2 C and Hf", "eV": {"r²SCAN": -1.25, "HSE06": -1.26, "PBEsol": -1.24}, "initial-state_part_in_r²SCAN_eV": -0.66, "final-state_part_in_r²SCAN_eV": -0.59}], "in_r²SCAN": {"bader_charge_without_and_with_the_hole_e": [-1.31, -1.21], "species'_gain_of_bader_electrons_with_the_hole": 0.2, "correction_for_the_hole's_images_already_included_eV": 2.54}}, {"line": "C 1s", "atom": "C3", "which_is": "C in C6H16HfN2, bonded to 3 H and N", "atoms_like_it_with_itself": 2, "bond_lengths_ang": {"H": [1.09, 1.1, 1.11], "N": [1.45]}, "height_over_the_clean_face's_outermost_heavy_atom_ang": 3.0, "binding_energy_eV": {"r²SCAN": 289.65, "HSE06": 289.68, "PBEsol": 289.62}, "shifts": [{"from": "free Hf(NEtMe)4's C bonded to 3 H and N (the mean of 4 such atoms, at 290.79 eV in r²SCAN, which lie from 290.73 to 290.92)", "eV": {"r²SCAN": -1.14, "HSE06": -1.14, "PBEsol": -1.14}, "initial-state_part_in_r²SCAN_eV": -0.49, "final-state_part_in_r²SCAN_eV": -0.65}], "in_r²SCAN": {"bader_charge_without_and_with_the_hole_e": [0.4, -0.75], "species'_gain_of_bader_electrons_with_the_hole": 0.13, "correction_for_the_hole's_images_already_included_eV": 2.57}}, {"line": "C 1s", "atom": "C4", "which_is": "C in C6H16HfN2, bonded to 2 H, N and C", "atoms_like_it_with_itself": 1, "bond_lengths_ang": {"H": [1.1, 1.1], "N": [1.45], "C": [1.52]}, "height_over_the_clean_face's_outermost_heavy_atom_ang": 3.5, "binding_energy_eV": {"r²SCAN": 289.67, "HSE06": 289.7, "PBEsol": 289.68}, "shifts": [{"from": "free Hf(NEtMe)4's C bonded to 2 H, N and C", "eV": {"r²SCAN": -1.15, "HSE06": -1.16, "PBEsol": -1.16}, "initial-state_part_in_r²SCAN_eV": -0.49, "final-state_part_in_r²SCAN_eV": -0.66}], "in_r²SCAN": {"bader_charge_without_and_with_the_hole_e": [0.41, -0.72], "species'_gain_of_bader_electrons_with_the_hole": 0.14, "correction_for_the_hole's_images_already_included_eV": 2.63}}, {"line": "C 1s", "atom": "C5", "which_is": "C in C6H16HfN2, bonded to 2 H, N and C", "atoms_like_it_with_itself": 1, "bond_lengths_ang": {"H": [1.1, 1.11], "N": [1.45], "C": [1.53]}, "height_over_the_clean_face's_outermost_heavy_atom_ang": 3.4, "binding_energy_eV": {"r²SCAN": 289.99, "HSE06": 290.03, "PBEsol": 289.98}, "shifts": [{"from": "free Hf(NEtMe)4's C bonded to 2 H, N and C", "eV": {"r²SCAN": -0.83, "HSE06": -0.83, "PBEsol": -0.86}, "initial-state_part_in_r²SCAN_eV": -0.08, "final-state_part_in_r²SCAN_eV": -0.75}], "in_r²SCAN": {"bader_charge_without_and_with_the_hole_e": [0.44, -0.72], "species'_gain_of_bader_electrons_with_the_hole": 0.15, "correction_for_the_hole's_images_already_included_eV": 2.62}}, {"line": "C 1s", "atom": "C6", "which_is": "C in C6H16HfN2, bonded to 3 H and C", "atoms_like_it_with_itself": 2, "bond_lengths_ang": {"H": [1.09, 1.09, 1.1], "C": [1.52]}, "height_over_the_clean_face's_outermost_heavy_atom_ang": 3.1, "binding_energy_eV": {"r²SCAN": 288.9, "HSE06": 288.92, "PBEsol": 288.89}, "shifts": [{"from": "free Hf(NEtMe)4's C bonded to 3 H and C", "eV": {"r²SCAN": -1.2, "HSE06": -1.19, "PBEsol": -1.22}, "initial-state_part_in_r²SCAN_eV": -0.46, "final-state_part_in_r²SCAN_eV": -0.74}], "in_r²SCAN": {"bader_charge_without_and_with_the_hole_e": [0.03, -1.13], "species'_gain_of_bader_electrons_with_the_hole": 0.12, "range_of_the_like_atoms'_initial-state_shifts_from_this_one_eV": [0.0, 0.2], "correction_for_the_hole's_images_already_included_eV": 2.6}}, {"line": "O 1s", "atom": "O7", "which_is": "surface O bonded to H and 2 Al, and to Hf of the species", "atoms_like_it_with_itself": 1, "bond_lengths_ang": {"H": [0.98], "Al": [1.85, 1.98], "species Hf": [2.29]}, "hydrogen_bonds": ["donated to N, 1.91 Å from the H"], "height_over_the_clean_face's_outermost_heavy_atom_ang": 0.0, "binding_energy_eV": {"r²SCAN": 535.87, "HSE06": 535.85, "PBEsol": 535.85}, "shifts": [{"from": "the substrate's own line", "eV": {"r²SCAN": 1.63, "HSE06": 1.69, "PBEsol": 1.51}, "initial-state_part_in_r²SCAN_eV": 1.29, "final-state_part_in_r²SCAN_eV": 0.34}], "in_r²SCAN": {"bader_charge_without_and_with_the_hole_e": [-1.49, -0.93], "correction_for_the_hole's_images_already_included_eV": 2.33}}, {"line": "O 1s", "atom": "O8", "which_is": "surface O bonded to 2 Al, and to Hf of the species", "atoms_like_it_with_itself": 2, "bond_lengths_ang": {"Al": [1.79, 1.93], "species Hf": [1.92]}, "height_over_the_clean_face's_outermost_heavy_atom_ang": 0.0, "binding_energy_eV": {"r²SCAN": 534.1, "HSE06": 534.05, "PBEsol": 534.22}, "shifts": [{"from": "the substrate's own line", "eV": {"r²SCAN": -0.14, "HSE06": -0.11, "PBEsol": -0.12}, "initial-state_part_in_r²SCAN_eV": 0.01, "final-state_part_in_r²SCAN_eV": -0.15}], "in_r²SCAN": {"bader_charge_without_and_with_the_hole_e": [-1.44, -0.85], "range_of_the_like_atoms'_initial-state_shifts_from_this_one_eV": [0.0, 0.17], "correction_for_the_hole's_images_already_included_eV": 2.33}}], "agreement_of_the_functionals": {"shifts_whose_sign_they_agree_on": 8, "shifts_whose_sign_they_disagree_on": 0, "their_mean_span": "0.04 eV, or 4% of the shifts' mean size"}, "clean_face's_top_atoms'_binding_energies_in_r²SCAN_eV": ["O bonded to H and 2 Al, 0.0 Å deep: 535.89", "O bonded to 4 Al, 2.2 Å deep: 534.48"], "structure": {"about": "In Å, with z along the outward normal. The atoms with lines are numbered, and the rest of the species and the slab's nearest atoms follow.", "cell_ang": [[12.576, 0.0, 0.0], [-6.288, 10.891, 0.0], [0.0, 0.0, 22.0]], "atoms": ["Hf1 0.00 0.00 0.00", "N2 0.14 -1.57 1.40", "C3 -1.00 -2.35 1.82", "C4 1.20 -1.66 2.39", "C5 -1.45 1.32 2.24", "C6 2.45 -0.90 1.97", "O7 -0.38 1.93 -1.17", "O8 1.53 -0.27 -1.13", "C -2.40 2.52 2.30", "N -0.26 1.54 1.45", "C 0.69 2.45 2.06", "H -2.67 2.85 1.29", "H -1.94 3.36 2.81", "H -3.32 2.27 2.84", "H -1.19 1.01 3.26", "H -2.00 0.46 1.81", "H 0.30 3.47 2.19", "H 1.59 2.52 1.44", "H 1.00 2.10 3.06", "H 3.22 -0.97 2.76", "H 2.24 0.16 1.82", "H 2.86 -1.31 1.05", "H 0.84 -1.27 3.36", "H 1.47 -2.71 2.57", "H -1.35 -2.06 2.83", "H -0.78 -3.43 1.87", "H -1.84 -2.21 1.14", "H -0.41 2.36 -0.28", "Al 2.61 0.82 -2.04", "Al -1.92 2.40 -2.08", "Al 1.71 -1.77 -2.33", "O -1.44 -0.76 -1.08", "H 0.64 -2.52 -0.24", "Al 0.83 2.90 -2.41", "H -1.73 -3.72 -0.34", "H -2.90 1.15 -0.26", "H 3.82 -1.68 -1.11", "O 3.09 -2.32 -1.15", "H 0.94 4.08 -0.33", "O 2.88 -0.62 -3.30", "O -0.77 3.34 -3.31", "O 2.18 2.35 -1.15", "O 0.56 4.36 -1.17", "O -2.14 -3.42 -1.16", "O 0.52 -2.72 -1.19", "O -1.61 0.94 -3.29", "O -2.30 3.90 -1.15", "H 4.30 0.53 -0.29", "O 1.21 1.31 -3.30", "O 4.16 0.36 -1.22", "H -3.82 -0.96 -0.27"]}, "run_times": ["the ground state of a slab in VASP, in PBEsol and then r²SCAN and then HSE06, with its answer to a field (177 atoms): 5,073 s on 16 vCPUs (AMD EPYC).", "a core hole of a slab in VASP, in PBEsol and then r²SCAN and then HSE06, 8 runs (177 atoms): 1,341 to 2,523 s each on 16 vCPUs (AMD EPYC, Intel Xeon)."]}